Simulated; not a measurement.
{"formula": "Dy3CuSiSe7", "space_group": "P6_3", "property": "dielectric response", "method": {"name": "r²SCAN perturbation theory, at 0 K", "program": "our DFT code", "known_error": "In our tests against measurements, in r²SCAN, electronic permittivities over 5, in transition metals' compounds, were typically 16% too high (12 crystals), and static ones under 20 in those compounds were 13% off (10, mostly measured at room temperature), but no tested crystal had 4f in the core without being an oxide."}, "notes": ["Our six compounds of Cu had electronic permittivities 15 to 38% too high.", "The indices and the reflectance, at normal incidence, hold well below the gap and above the vibrations, and the polarisability is by Clausius and Mossotti's relation. A single permittivity is a mean over directions, and the single index and the reflectance follow from the mean electronic permittivity. The principal indices are listed lowest first, and the birefringence is their spread.", "Tensors have x along a and y in the plane of a and b, and a Born tensor is that of the atom at its site's listed position, with a row for each direction of the field. An element's sites are numbered in the structure's order.", "The listed frequencies are harmonic, at Γ and transverse, with each degenerate set given once. Stability away from Γ wasn't calculated.", "The static permittivity is for a cell that keeps its shape, so it leaves out any part from a piezoelectric strain.", "The remaining notes are on the crystal's structure and ground state.", "Dy is calculated as trivalent, with its 4f electrons held in the core, so their moment and levels are left out. Its PAW file is pslibrary's, regenerated with an added f projector that was set by agreement with VASP.", "r²SCAN puts Cu's and Ag's filled d levels too high, so such a compound's gap is typically 0.6 to 1.1 eV too narrow, and can close."], "caution": "Some of these results are doubtful; see the notes after them.", "values": {"static_permittivity": 16.3, "electronic_permittivity": 8.03, "ionic_permittivity": 8.25, "refractive_index": 2.83, "principal_refractive_indices": [2.792, 2.855, 2.855], "birefringence": 0.062, "reflectance_below_the_gap": 0.229, "electronic_polarisability_Å3_per_formula_unit": 46.1, "static_permittivity_tensor": [[15.9, 0, 0], [0, 15.9, 0], [0, 0, 17.0]], "electronic_permittivity_tensor": [[8.15, 0, 0], [0, 8.15, 0], [0, 0, 7.8]], "born_charges_e": [{"site": "Dy", "mean": 4.05, "tensor": [[3.44, -0.17, -0.32], [-0.05, 4.93, -0.53], [-0.21, -0.03, 3.78]]}, {"site": "Cu", "mean": 0.3, "tensor": [[0.3, -0.04, 0], [0.04, 0.3, 0], [0, 0, 0.29]]}, {"site": "Si", "mean": 2.67, "tensor": [[2.46, 0.21, 0], [-0.21, 2.46, 0], [0, 0, 3.09]]}, {"site": "Se1", "mean": -2.07, "tensor": [[-1.89, -0.08, 0], [0.08, -1.89, 0], [0, 0, -2.44]]}, {"site": "Se2", "mean": -2.31, "tensor": [[-2.88, -0.12, -0.09], [-0.24, -1.58, 0.22], [0.01, 0.19, -2.47]]}, {"site": "Se3", "mean": -2.04, "tensor": [[-2.41, 0.18, -0.1], [0.24, -2.09, 0.13], [-0.25, 0.11, -1.63]]}], "infrared_active_frequencies_cm-1": [38, 65, 66, 89, 93, 96, 100, 116, 118, 129, 134, 145, 145, 154, 167, 179, 183, 198, 226, 243, 402, 439], "permittivity_that_each_adds": [0.24, 0.14, 0.58, 0.45, 0.13, 1.72, 0.07, 1.56, 0.45, 0.08, 0.3, 0.34, 0.05, 0.01, 1.57, 0.06, 0.07, 0.05, 0.01, 0.02, 0.23, 0.13], "other_optical_frequencies_cm-1": [62, 67, 70, 71, 73, 85, 89, 108, 109, 119, 123, 133, 136, 144, 153, 164, 168, 183, 188, 190, 226, 241, 414, 447], "highest_polar_longitudinal_frequency_cm-1": 450}, "structure": {"cell": {"a": 10.275, "c": 6.025}, "sites": [["Dy", "6c", 0.135, 0.3566, 0], ["Cu", "2a", 0, 0, 0.4453], ["Si", "2b", "1/3", "2/3", 0.5902], ["Se", "2b", "1/3", "2/3", 0.216], ["Se", "6c", 0.101, 0.2606, 0.4628], ["Se", "6c", 0.1006, 0.5778, 0.7431]], "relaxed_in": "r²SCAN", "starting_structure": "a calculated one from the Materials Project"}, "ground_state": {"method": "r²SCAN", "program": "our DFT code", "energy_above_hull_meV_per_atom": 0, "magnetic_order_without_4f_moments": "none"}, "notes_on_the_results": {"notes": ["The k-mesh may be coarse for the vibrations. It wasn't refined further, since a small error in their forces would change the static permittivity by under 4%.", "Of the 8.25 that the ions add to the mean permittivity, 1.72 comes from the vibration at 96 cm⁻¹ (kinetic energy 51% Se and 42% Dy), 1.57 from that at 167 cm⁻¹ (82% Se and 12% Dy) and 1.56 from that at 116 cm⁻¹ (48% Dy, 39% Se and 12% Cu). The lowest vibration that adds 0.1 or more is at 38 cm⁻¹ (68% Dy and 30% Se), and adds 0.24. The polar vibrations' mean frequency, weighted by what each adds and taken over inverse squares, is 99 cm⁻¹.", "The lowest optical vibration's kinetic energy is 68% Dy and 30% Se, and the highest one's 85% Si and 15% Se."]}, "run_times": {"this_property": ["Our DFT code, r²SCAN DFPT Γ-point phonons, permittivity and Born charges with their ground state (24 atoms, 45 k-points, 288-point k-mesh for the field's response in a reduced basis): 33 min on 16 vCPUs (AMD EPYC)."]}}